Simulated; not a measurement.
{"formula": "Sc2MoC3", "space_group": "Pbam", "property": "optical response and colour of a metal", "method": {"name": "r²SCAN", "program": "dft", "known_error": "In our tests on 21 metals, its reflectance near 633 nm missed the measured one by 4 percentage points in the median, but by 19 to 28 in copper, TiN and AuAl₂, and in an earlier test by 38 in VN."}, "notes": ["The spectrum is that of independent particles, without local fields or spin–orbit coupling. The free electrons' damping isn't calculated, but taken as 0.1 eV. The transitions between bands are smeared by 0.1 eV, and their lifetimes, which would smooth peaks and dips, are left out.", "A reflectance is a flat surface's at normal incidence, and the colour is that of its mirror reflection in daylight. They and ε are means over polarisations. The film is free-standing and has that mean ε, and the sunlight is AM1.5G. The sphere is far smaller than the wavelength, and a value for a range is a mean over photon energy.", "The lowest plasmon is taken as the first energy at which ε₁ rises through zero with an ε₂ under 2, or under 5 if that zero is sharp. The strongest peak of energy loss can lie far higher. Over 8 eV ε₁ often grazes zero, so the plasmon can be many eV wide, and another zero could have counted. Its energy hasn't been tested against measurement."], "structure": {"cell": {"a": 5.921, "b": 14.516, "c": 3.343}, "sites": [["Sc", "2a", 0, 0, 0], ["Sc", "2d", 0, 0.5, 0.5], ["Sc", "4g", 0.1279, 0.3179, 0], ["Mo", "4h", 0.1945, 0.1532, 0.5], ["C", "4g", 0.1732, 0.5881, 0], ["C", "4h", 0.1204, 0.7803, 0.5], ["C", "4h", 0.1496, 0.8843, 0.5]], "relaxed_in": "r²SCAN", "starting_structure": "a guess, made by putting other elements into another crystal's structure, and relaxing or resizing it with learned potentials"}, "values": {"unscreened_plasma_energy_of_free_electrons_eV": 2.67, "least_unscreened_plasma_energy_over_polarisations_eV": 1.69, "polarisation_of_plasmon_and_onset": "along c", "lowest_plasmon_eV": 19.98, "interband_onset_eV": null, "reflectance_percent": {"450 nm": 40, "550 nm": 39, "633 nm": 45, "650 nm": 46}, "permittivity_at_633_nm": {"ε1": 1.8, "ε2": 13}, "interband_ε2": {"0.5 eV": 39, "0.75 eV": 33, "1 eV": 30, "1.25 eV": 22, "1.5 eV": 21, "2 eV": 13, "3 eV": 11, "5 eV": 9.5}, "colour_CIELAB": {"L*": 70, "a*": 4, "b*": 1, "C*": 4}, "sunlight_absorbed_by_an_opaque_piece_percent": 51, "daylight_through_a_10_nm_film_percent": 35, "width_of_hyperbolic_range_eV": 0.0, "absorption_of_a_small_sphere_in_water_um2_per_um3": {"400 to 700 nm": 16, "700 to 1350 nm": 6.4}, "mean_interband_ε2_from_800_to_2500_nm": 28}, "ground_state": {"method": "r²SCAN", "program": "dft", "energy_above_hull_meV_per_atom": 60, "magnetic_order": "none"}, "notes_on_the_results": {"notes": ["The free electrons' plasma energy is 2.67 eV (2.8 along a, 1.7 along b and 3.3 along c). The plasmon is given for light polarised along c, where the crystal conducts best. That polarisation's ε₁ first rises through zero at 1.30 eV, but with an ε₂ of 17 that is too damped to count as a plasmon. The lowest zero that is sharp, or has little loss, is the plasmon at 19.98 eV.", "For light polarised along c, the ε₂ of the transitions between bands is already over 1 at 0.3 eV, the lowest energy that is looked at, so no onset is given. A clear window, in which it stays under 1 just above the plasmon, is looked for only where the plasmon lies under 5 eV.", "At 633 nm, by axis, ε is −0.62 + 11i along a, 3.8 + 18i along b and 2.3 + 11i along c. Depending on the polarisation, it reflects 45% along a, 49% along b and 41% along c, a contrast of 8 points.", "The absorption of a small sphere of it in water has no strong, clear peak between 0.5 and 5 eV, but rises to 44 μm² per μm³ by 5 eV. The sphere's plasmon needs ε₁ near −3.5 and a small ε₂.", "From 0.3 eV, the lowest energy that is looked at, to 1.29 eV, ε₁ is negative for one polarisation and positive for another, and that is the widest of several such stretches. But to count as hyperbolic it has to be larger in size than ε₂ in both, and no such range is 0.05 eV wide. Within that stretch it comes nearest at 0.49 eV, where ε is −9.3 + 48i along a, 23 + 43i along b and −25 + 45i along c."]}, "run_times": {"this_property": ["r²SCAN single point with independent-particle optics (24 atoms, 252 k-points, 126-point k-mesh for the optics, 252 bands, k·p interpolation between the k-points): 1.7 min on 16 vCPUs (Intel Xeon)."]}}